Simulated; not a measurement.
{"formula": "IrPTe", "space_group": "P2_1/c", "property": "lattice thermal conductivity", "of": {"temperature_K": 600}, "method": {"name": "the phonons' Boltzmann equation with three-phonon, four-phonon and isotope scattering, and wave-like tunnelling between branches, on forces from r²SCAN", "program": "The DFT code, phono3py 4.13 and FourPhonon 1.3, with our own scripts for the force constants", "known_error": "In our test of r²SCAN near 300 K on 44 crystals that are bonded in three dimensions, it lay typically 13% above single crystals' measured values and 50% above polycrystals', and one in ten was off by a factor of 2."}, "notes": ["The conductivity is a mean over directions, for the perfect lattice as it is at 0 K, whether or not that survives to this temperature.", "The force constants were fitted to the forces in 118 randomly displaced supercells, with Born charges found by perturbation theory with r²SCAN.", "The strongest bonds set the cubic forces' share, which says little of a loosely held atom.", "The carriers' medians are weighted by the heat that each mode carries, and that of the free path needn't be the product of the other two. These medians follow whichever modes still carry the heat, so more scattering can raise them.", "Branches are counted from the lowest at each wavevector.", "The phonons' mesh has 729 wavevectors, and a listed mode's share of the heat is that of all its equivalent wavevectors together. The modes nearest Γ also stand for the longer waves that the mesh misses, so their shares, and those of the lowest frequencies, depend on the mesh.", "Tunnelling between branches is in the conductivity, and is left out of the shares of the heat and of the medians.", "The grains' walls are taken to scatter every phonon. The values by axis within one grain include tunnelling.", "The crystal is taken as perfectly ordered, and any mixing of its elements on one kind of site, as in a solid solution, would usually lower the conductivity, and greatly if their masses differ widely.", "Wavevectors q are in the reciprocal axes of the conventional cell.", "The values leave out spin–orbit coupling."], "caution": "The crystal's structure or ground state is in some doubt; see the notes after the results.", "structure": {"cell": {"a": 6.308, "b": 6.062, "c": 6.247, "beta": 103.94}, "sites": [["Ir", "4e", 0.2237, 0.0234, 0.2417], ["P", "4e", 0.1307, 0.1266, 0.8649], ["Te", "4e", 0.3438, 0.6217, 0.158]], "relaxed_in": "r²SCAN", "starting_structure": "a calculated one from the Alexandria database"}, "values": {"conductivity_W_per_m_K": 19, "conductivity_by_axis_W_per_m_K": {"a": 17, "b": 18, "c": 20}, "principal_conductivities_W_per_m_K": [16, 18, 22], "isotopically_pure_conductivity_W_per_m_K": 20, "conductivity_in_100_nm_grains_W_per_m_K": 11, "conductivity_by_axis_within_one_100_nm_grain_W_per_m_K": {"a": 10, "b": 10, "c": 12}, "frequency_below_which_heat_is_carried_in_100_nm_grains_cm-1": {"50%": 98, "90%": 141}, "percent_of_heat_by_the_lowest_three_branches_in_100_nm_grains": 53, "lattice_thermal_diffusivity_mm2_per_s": 9.0, "isochoric_heat_capacity_MJ_per_m3_K": 2.08, "heat_carriers": {"median_free_path_nm": 64, "median_speed_km_per_s": 2.4, "median_lifetime_ps": 28, "percent_of_heat_capacity_that_carries_half_the_heat": 4.4}, "frequency_below_which_heat_is_carried_cm-1": {"50%": 89, "90%": 132}, "percent_of_heat_by_frequency_cm-1": {"0 to 20": 4, "20 to 40": 11, "40 to 60": 9, "60 to 80": 17, "80 to 100": 22, "100 to 120": 18, "120 to 140": 12, "140 to 160": 4, "over 160": 2}, "percent_of_heat_by_branch": {"1": 24, "2": 17, "3": 21, "4": 9, "5": 6, "6": 6, "7 to 36": 17}, "modes_that_carry_the_most_heat": [{"branch": 1, "at": "q = (0, 0, 1/9)", "equivalent_wavevectors": 2, "frequency_cm-1": 16, "speed_km_per_s": 2.8, "lifetime_ps": 280, "percent_of_heat": 1.0}, {"branch": 1, "at": "q = (0, 1/9, 0)", "equivalent_wavevectors": 2, "frequency_cm-1": 16, "speed_km_per_s": 2.7, "lifetime_ps": 280, "percent_of_heat": 1.0}, {"branch": 3, "at": "q = (0, 1/9, 0)", "equivalent_wavevectors": 2, "frequency_cm-1": 36, "speed_km_per_s": 5.7, "lifetime_ps": 58, "percent_of_heat": 0.9}, {"branch": 1, "at": "q = (1/9, 0, 0)", "equivalent_wavevectors": 2, "frequency_cm-1": 16, "speed_km_per_s": 2.7, "lifetime_ps": 240, "percent_of_heat": 0.9}, {"branch": 3, "at": "q = (1/9, 0, −1/9)", "equivalent_wavevectors": 2, "frequency_cm-1": 36, "speed_km_per_s": 4.7, "lifetime_ps": 81, "percent_of_heat": 0.9}, {"branch": 1, "at": "q = (0, 1/9, 1/9)", "equivalent_wavevectors": 4, "frequency_cm-1": 25, "speed_km_per_s": 3.1, "lifetime_ps": 94, "percent_of_heat": 0.7}, {"branch": 1, "at": "q = (1/9, 1/9, 0)", "equivalent_wavevectors": 4, "frequency_cm-1": 25, "speed_km_per_s": 3.1, "lifetime_ps": 92, "percent_of_heat": 0.7}, {"branch": 3, "at": "q = (0, 0, 1/9)", "equivalent_wavevectors": 2, "frequency_cm-1": 34, "speed_km_per_s": 5.5, "lifetime_ps": 50, "percent_of_heat": 0.7}], "heat_capacity_weighted_anharmonic_linewidth_percent_of_frequency": 0.46, "cubic_forces_at_classical_thermal_displacements_percent_of_harmonic": 15, "four_phonon_percent_of_heat_carrying_phonons_scattering": 11, "tunnelling_percent_of_conductivity": 1}, "ground_state": {"method": "r²SCAN", "program": "dft", "energy_above_hull_meV_per_atom": 0, "magnetic_order": "none"}, "notes_on_the_results": {"notes": ["The direction of the lowest principal value lies 22° from a.", "The conductivity would be 15% higher without four-phonon scattering, and 1% lower in the relaxation-time approximation.", "Our own correction for the longest sound waves, which phono3py's mesh samples poorly, gives 6% of the conductivity.", "By the fitted force constants, the lowest optical mode at Γ is 103 cm⁻¹, moving the atoms mostly along c, with 49% of its kinetic energy on Te and 46% on Ir; and the lowest mode of the waves that double the cell, at q = (1/2, 0, 0), is 66 cm⁻¹, moving the atoms mostly along c, with 57% of its kinetic energy on Ir, 32% on Te and 11% on P. A mode can be low because its atoms are heavy, so these shares needn't show which atom is held most loosely.", "A separate calculation of its harmonic spectrum, by frozen waves, found no imaginary mode at its own wavevectors.", "The remaining notes are on the crystal's structure and ground state.", "Without spin–orbit coupling, a narrow gap in r²SCAN of a compound of Sb, Te, Hg or Tl can be too wide as well as too narrow."]}, "run_times": {"this_property": ["Drawing of randomly displaced supercells: 2 s on 4 vCPUs (AMD EPYC).", "r²SCAN single point, 104 runs: from 7 s (48 atoms, 2×2×2 k-mesh) to 64 s (36 atoms, 3×3×3 k-mesh) on 16 vCPUs, summing to 35 min.", "r²SCAN single point, 18 runs (36 atoms): from 24 s (2×2×2 k-mesh) to 38 s (9 k-points) on 4 vCPUs (Intel Xeon), summing to 8.4 min.", "r²SCAN DFPT permittivity and Born charges with their ground state (12 atoms, 96 k-points, further k-points of its own for the field's response): 90 s on 16 vCPUs (Intel Xeon).", "phono3py and FourPhonon, phonon Boltzmann transport with three-phonon scattering and randomly sampled four-phonon processes, after a fit of force constants to given forces (12 atoms, 729 three-phonon q-points): 6.6 min on 16 vCPUs (AMD EPYC).", "Together these used 12 vCPU-hours."]}}